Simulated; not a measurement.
{"formula": "BaTe3", "space_group": "P-42_1m", "property": "electric field gradients and quadrupole couplings", "method": {"name": "r²SCAN+rVV10", "program": "dft", "known_error": "In our tests on 74 crystals, 83 quadrupole couplings of various elements lay typically 10% from the measured ones, and within 25% four times in five, though small ones can be far off."}, "notes": ["The gradients are for atoms at rest. Vzz is the tensor's principal value of largest size. A coupling is the size of eQVzz/h, for the isotope's tabulated quadrupole moment Q (Stone, IAEA, INDC(NDS)-0833, 2021). A site's number counts its element's sites in the structure's order.", "Spin–orbit coupling is left out, which can move the gradients at and beside Te. In our tests it moved some heavy elements' by next to nothing, and Bi's in Bi₂Se₃ by over half.", "The remaining notes are on the crystal's structure and ground state.", "Without spin–orbit coupling, a narrow gap in r²SCAN+rVV10 of a compound of Sb, Te, Hg or Tl can be too wide as well as too narrow."], "values": {"sites": {"Ba": {"Vzz_1e21_V_per_m2": -1.55, "asymmetry": 0.0, "Vzz_axis": "along c", "isotope": "137Ba", "quadrupole_coupling_size_MHz": 8.83, "highest_NQR_line_MHz": 4.41}, "Te1": {"Vzz_1e21_V_per_m2": -72.6, "asymmetry": 0.32}, "Te2": {"Vzz_1e21_V_per_m2": 66.9, "asymmetry": 0.18}}}, "structure": {"cell": {"a": 7.967, "c": 4.415}, "sites": [["Ba", "2a", 0, 0, 0], ["Te", "2c", 0, 0.5, 0.1175], ["Te", "4e", 0.2001, 0.7001, 0.4961]], "relaxed_in": "r²SCAN+rVV10", "starting_structure": "a calculated one from the Materials Project"}, "ground_state": {"method": "r²SCAN+rVV10", "program": "dft", "energy_above_hull_meV_per_atom": 0, "magnetic_order": "none"}, "run_times": {"this_property": ["r²SCAN+rVV10 single point with electric field gradients (8 atoms, 160 k-points): 11 s on 4 vCPUs (AMD EPYC)."]}}